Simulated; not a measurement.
{"material": "amorphous Y₀.₇P₀.₃O₁.₁N₀.₄₇ on Si", "family": "amorphous insulators on silicon, germanium and other cubic channels", "design": {"channel": "Si", "host": "Y", "guest": "P", "share": 0.3, "nitrogen": 0.3}, "what": "one periodic stack of amorphous Y₀.₇P₀.₃O₁.₁N₀.₄₇ and Si(001), with two interfaces", "formula": "Y32N26O60P14Si88", "method": "A stack is periodic, with two abrupt interfaces on Si(001), and has no native oxide, interlayer, hydrogen or fixed charge. The insulator has just enough extra anions to take the electrons of the faces' cut bonds. The insulator was melted and quenched between the faces by the learned potential PET-MAD, with every mass set to 25 u, under restraints that keep the channel whole, its back bonds free of anions, the anions apart and the film unpolarised. Then r²SCAN relaxed it for up to about eight steps at one k-point, with the channel's inner planes held, and lined up the two sides by the potentials at their atoms. The insulator's edges are medians over 6 cells of the glass alone, which PET-MAD quenched and r²SCAN relaxed. They are from PBE0 with 1/ε∞ of exact exchange, in one snapshot of PET-MAD's zero-point and 300 K vibrations. The channel's edges are HSE06's at r²SCAN's lattice, with the valence edge raised as spin–orbit coupling raises r²SCAN's. The code is our DFT code, but for the channel's lattice and spin–orbit shift and the glass's ε∞, which are VASP's.", "check_against_measurements": {"summary": "This method failed its check, against internal photoemission from one group on 12 channels and photoemission from seven groups on silicon. Between channels, a change in the insulator's conduction edge over the channel's valence edge was 0.68 eV off (root mean square), where 0.5 was allowed and predicting no change gives 0.70. A change of insulator was 0.69 eV off for electrons, against 0.64, and 0.87 for holes, against 0.92. Without silica, both were about twice as far off as predicting no change. Against internal photoemission, the conduction edges of insulators other than silica lay 0.5 eV too low on silicon, on average, and 0.5 eV too high on germanium. Barriers for holes were 0.7 eV too high on average, and Al₂O₃'s and HfO₂'s on silicon 0.9 to 2.3 eV too high. Nine of the alloy channels weren't compared, SiGe among them. The channel's gap, which the barrier for electrons subtracts, is unchecked, as are the density, the permittivity and the bonds.", "properties": {}}, "caveats": ["The potential feels no long-range field, and it sets where the ions near the interface end up, and so the interface's dipole. Melting eight pairs again in r²SCAN moved their mean barriers by up to 0.7 eV, and the standard errors leave that out.", "A stack has a gap if r²SCAN gives it over 0.3 eV at its one k-point. The others are averaged in, and the mean is unsound if they are the majority.", "By our own rule, a cell is partly crystallised if its cations' strongest Bragg peak is over half a perfect crystal's. Glassy ones have 0.15 to 0.4 of it, and some lie between.", "The hybrid's gaps of these glasses can miss those of real films by about 2 eV either way. Silica's is 9.9 eV against a measured 8.9 (Afanas'ev and Stesmans, 2000)."], "against_photoemission": "This very pair wasn't compared. In the check's Y₂O₃ on Si, the insulator's conduction edge over the channel's valence edge is 0.13 eV below the median of 2 series of measurements (whose values span 0.4 eV), and the barrier for holes is 0.14 eV below the median of 2 series of measurements (whose values span 0.8 eV). Nitrogen moves the valence edge, and this design may miss by another amount.", "this_stack": {"electron_barrier_ev": null, "hole_barrier_ev": null, "r2scan_gap_at_one_k_point_ev": 0.074}, "mean_of_all_stacks": {"electron_barrier_ev": null, "hole_barrier_ev": null, "percent_with_a_gap": 30.0}, "partly_crystallised": false, "strongest_bragg_peak_of_the_cations": 0.181, "mean_atom_of_the_channel_faces": {"bonds_to_insulator_anions": 2.0, "bonds_to_insulator_cations": 0.062, "bonds_along_the_face": 0.0, "share_with_under_four_bonds": 0.0}, "largest_force_left_ev_angstrom": 0.191, "quench_ps": 13.8, "structure_from_learned_potential": {"lattice_angstrom": [[10.88, 0.0, 0.0], [0.0, 10.88, 0.0], [0.0, 0.0, 31.492]], "sites_fractional": [["Si", 0.0142, 0.0241, 0.434], ["Si", 0.2397, 0.2272, 0.4288], ["Si", 0.0071, 0.5365, 0.4393], ["Si", 0.2235, 0.7294, 0.4332], ["Si", 0.5243, 0.0354, 0.4287], ["Si", 0.7224, 0.2377, 0.4401], ["Si", 0.5158, 0.5107, 0.4297], ["Si", 0.7294, 0.7317, 0.4271], ["Si", 0.1186, 0.3821, 0.3949], ["Si", 0.3813, 0.1306, 0.3838], ["Si", 0.1258, 0.8814, 0.3904], ["Si", 0.3679, 0.6234, 0.3901], ["Si", 0.6268, 0.3701, 0.3885], ["Si", 0.8726, 0.1374, 0.3929], ["Si", 0.6255, 0.8832, 0.3879], ["Si", 0.8781, 0.6266, 0.3865], ["Si", 0.0001, 0.2558, 0.3481], ["Si", 0.2523, 0.9995, 0.3453], ["Si", 0.0031, 0.7554, 0.3455], ["Si", 0.2462, 0.4964, 0.3472], ["Si", 0.5028, 0.2557, 0.343], ["Si", 0.7568, 0.0052, 0.3467], ["Si", 0.498, 0.7508, 0.3469], ["Si", 0.7517, 0.4979, 0.3454], ["Si", 0.125, 0.125, 0.3023], ["Si", 0.375, 0.375, 0.3023], ["Si", 0.125, 0.625, 0.3023], ["Si", 0.375, 0.875, 0.3023], ["Si", 0.625, 0.125, 0.3023], ["Si", 0.875, 0.375, 0.3023], ["Si", 0.625, 0.625, 0.3023], ["Si", 0.875, 0.875, 0.3023], ["Si", 0.0, 0.0, 0.2591], ["Si", 0.25, 0.25, 0.2591], ["Si", 0.0, 0.5, 0.2591], ["Si", 0.25, 0.75, 0.2591], ["Si", 0.5, 0.0, 0.2591], ["Si", 0.75, 0.25, 0.2591], ["Si", 0.5, 0.5, 0.2591], ["Si", 0.75, 0.75, 0.2591], ["Si", 0.125, 0.375, 0.2159], ["Si", 0.375, 0.125, 0.2159], ["Si", 0.125, 0.875, 0.2159], ["Si", 0.375, 0.625, 0.2159], ["Si", 0.625, 0.375, 0.2159], ["Si", 0.875, 0.125, 0.2159], ["Si", 0.625, 0.875, 0.2159], ["Si", 0.875, 0.625, 0.2159], ["Si", 0.0, 0.25, 0.1727], ["Si", 0.25, 0.0, 0.1727], ["Si", 0.0, 0.75, 0.1727], ["Si", 0.25, 0.5, 0.1727], ["Si", 0.5, 0.25, 0.1727], ["Si", 0.75, 0.0, 0.1727], ["Si", 0.5, 0.75, 0.1727], ["Si", 0.75, 0.5, 0.1727], ["Si", 0.125, 0.125, 0.1296], ["Si", 0.375, 0.375, 0.1296], ["Si", 0.125, 0.625, 0.1296], ["Si", 0.375, 0.875, 0.1296], ["Si", 0.625, 0.125, 0.1296], ["Si", 0.875, 0.375, 0.1296], ["Si", 0.625, 0.625, 0.1296], ["Si", 0.875, 0.875, 0.1296], ["Si", 0.0015, 0.9983, 0.0866], ["Si", 0.2521, 0.2488, 0.0854], ["Si", 0.994, 0.5032, 0.0847], ["Si", 0.2467, 0.7555, 0.0884], ["Si", 0.5044, 0.999, 0.0854], ["Si", 0.7443, 0.2555, 0.0863], ["Si", 0.4978, 0.5018, 0.0861], ["Si", 0.7514, 0.7521, 0.0828], ["Si", 0.1254, 0.3766, 0.0443], ["Si", 0.3791, 0.1224, 0.0425], ["Si", 0.1318, 0.88, 0.0428], ["Si", 0.3738, 0.6358, 0.0472], ["Si", 0.6169, 0.3788, 0.0407], ["Si", 0.8787, 0.1307, 0.0472], ["Si", 0.6332, 0.885, 0.0386], ["Si", 0.8713, 0.6261, 0.0365], ["Si", 0.9837, 0.2678, 0.0013], ["Si", 0.282, 0.98, 0.996], ["Si", 0.0309, 0.7356, 0.9988], ["Si", 0.2326, 0.5262, 0.0054], ["Si", 0.515, 0.2288, 0.9963], ["Si", 0.7463, 0.0423, 0.9963], ["Si", 0.4786, 0.774, 0.0016], ["Si", 0.7624, 0.4705, 0.9938], ["N", 0.5053, 0.4699, 0.758], ["O", 0.6427, 0.1498, 0.9847], ["P", 0.8566, 0.8217, 0.8919], ["O", 0.72, 0.1482, 0.6998], ["P", 0.1842, 0.1678, 0.4995], ["P", 0.9591, 0.4484, 0.8513], ["O", 0.002, 0.8154, 0.957], ["O", 0.0123, 0.1986, 0.956], ["N", 0.4757, 0.0519, 0.7223], ["O", 0.3531, 0.7388, 0.5604], ["Y", 0.8823, 0.2971, 0.5497], ["Y", 0.9355, 0.487, 0.7359], ["N", 0.6705, 0.9543, 0.6244], ["Y", 0.0275, 0.0037, 0.9352], ["Y", 0.0417, 0.3109, 0.6543], ["O", 0.8451, 0.6656, 0.7051], ["Y", 0.8915, 0.629, 0.6374], ["Y", 0.3475, 0.1483, 0.9045], ["O", 0.2252, 0.6989, 0.8885], ["Y", 0.2808, 0.0722, 0.6215], ["N", 0.3515, 0.2794, 0.7675], ["Y", 0.2048, 0.7836, 0.6116], ["Y", 0.4454, 0.3078, 0.5283], ["N", 0.3064, 0.9975, 0.8462], ["Y", 0.5522, 0.2517, 0.7349], ["Y", 0.0387, 0.8347, 0.7075], ["N", 0.8864, 0.8746, 0.6547], ["N", 0.6315, 0.1185, 0.4563], ["O", 0.9541, 0.1922, 0.7026], ["Y", 0.548, 0.7938, 0.5898], ["P", 0.1541, 0.3462, 0.5624], ["O", 0.0521, 0.533, 0.8755], ["O", 0.0933, 0.7063, 0.5555], ["N", 0.8544, 0.86, 0.7547], ["O", 0.2532, 0.3028, 0.8732], ["O", 0.0892, 0.6854, 0.6587], ["O", 0.8383, 0.1143, 0.7652], ["Y", 0.4988, 0.6795, 0.7841], ["P", 0.783, 0.7352, 0.7442], ["O", 0.2916, 0.461, 0.9648], ["O", 0.9211, 0.5201, 0.4817], ["O", 0.9103, 0.4591, 0.6634], ["P", 0.7474, 0.9145, 0.6654], ["N", 0.4489, 0.8205, 0.8802], ["Y", 0.1258, 0.6577, 0.8141], ["O", 0.3975, 0.6887, 0.7236], ["O", 0.6158, 0.6243, 0.5466], ["O", 0.0822, 0.6707, 0.7481], ["O", 0.2247, 0.0469, 0.953], ["O", 0.5415, 0.6788, 0.9697], ["N", 0.8801, 0.7546, 0.8468], ["N", 0.2684, 0.4987, 0.7914], ["O", 0.706, 0.4767, 0.9451], ["O", 0.5548, 0.424, 0.5816], ["O", 0.5115, 0.4574, 0.4784], ["Y", 0.7235, 0.9891, 0.5126], ["Y", 0.9233, 0.9781, 0.807], ["P", 0.6472, 0.533, 0.5839], ["O", 0.2637, 0.2137, 0.6715], ["Y", 0.5385, 0.5499, 0.6873], ["O", 0.5601, 0.9067, 0.5356], ["Y", 0.1709, 0.3014, 0.8093], ["O", 0.9343, 0.3327, 0.877], ["P", 0.3756, 0.4207, 0.7727], ["N", 0.8686, 0.3608, 0.9869], ["O", 0.827, 0.523, 0.8539], ["N", 0.0063, 0.4361, 0.8046], ["O", 0.7419, 0.1441, 0.5553], ["N", 0.4459, 0.1867, 0.5892], ["O", 0.86, 0.8824, 0.5497], ["P", 0.3535, 0.7157, 0.8691], ["O", 0.6261, 0.6188, 0.4369], ["O", 0.1233, 0.9587, 0.6006], ["Y", 0.9286, 0.0017, 0.5993], ["O", 0.2944, 0.7663, 0.477], ["O", 0.7582, 0.7597, 0.9177], ["N", 0.6379, 0.7539, 0.7374], ["O", 0.4184, 0.5882, 0.8796], ["N", 0.1342, 0.0959, 0.7921], ["P", 0.1695, 0.9978, 0.8279], ["O", 0.6548, 0.6613, 0.8397], ["Y", 0.4161, 0.8739, 0.6939], ["N", 0.2203, 0.9312, 0.6925], ["Y", 0.2706, 0.1066, 0.7298], ["O", 0.7739, 0.4766, 0.5663], ["N", 0.0904, 0.2579, 0.5254], ["O", 0.7356, 0.0062, 0.8351], ["Y", 0.2215, 0.5821, 0.7065], ["N", 0.1261, 0.1261, 0.4526], ["O", 0.2263, 0.0594, 0.5272], ["P", 0.6394, 0.1106, 0.8441], ["O", 0.5012, 0.8968, 0.804], ["N", 0.6587, 0.6112, 0.6264], ["O", 0.7636, 0.3214, 0.4815], ["O", 0.43, 0.9639, 0.4579], ["O", 0.0776, 0.0253, 0.8671], ["N", 0.2776, 0.4192, 0.5522], ["Y", 0.6065, 0.6239, 0.9121], ["N", 0.8117, 0.6238, 0.7795], ["Y", 0.3677, 0.9114, 0.5171], ["Y", 0.2399, 0.6136, 0.5235], ["Y", 0.6511, 0.9769, 0.7559], ["O", 0.0425, 0.4232, 0.5782], ["O", 0.6058, 0.1569, 0.7989], ["O", 0.7782, 0.7444, 0.4762], ["Y", 0.8111, 0.2597, 0.9266], ["O", 0.6908, 0.2106, 0.8728], ["O", 0.7926, 0.3294, 0.7389], ["O", 0.3926, 0.8876, 0.6241], ["O", 0.5386, 0.3447, 0.672], ["Y", 0.9658, 0.7748, 0.5061], ["N", 0.3, 0.2444, 0.4794], ["O", 0.1274, 0.6233, 0.9871], ["O", 0.9455, 0.9568, 0.4732], ["O", 0.114, 0.4191, 0.7107], ["N", 0.5196, 0.0535, 0.8681], ["O", 0.1155, 0.8706, 0.8122], ["Y", 0.3738, 0.3505, 0.63], ["O", 0.3255, 0.7224, 0.8206], ["O", 0.8229, 0.0427, 0.9516], ["N", 0.3833, 0.8766, 0.9821], ["O", 0.9206, 0.2027, 0.6088], ["O", 0.1841, 0.2614, 0.6014], ["N", 0.1123, 0.6409, 0.457], ["P", 0.7908, 0.6443, 0.8282], ["Y", 0.2407, 0.4861, 0.9022], ["Y", 0.6284, 0.1605, 0.6167], ["O", 0.4507, 0.249, 0.9511], ["P", 0.8318, 0.1986, 0.7259], ["O", 0.362, 0.5382, 0.6558], ["Y", 0.7231, 0.5278, 0.4943], ["P", 0.4451, 0.9383, 0.8475]]}, "structure_after_r2scan": {"lattice_angstrom": [[10.88, 0.0, 0.0], [0.0, 10.88, 0.0], [0.0, 0.0, 31.492]], "sites_fractional": [["Si", 0.0143, 0.0162, 0.4345], ["Si", 0.2363, 0.2228, 0.4306], ["Si", 0.006, 0.5379, 0.4383], ["Si", 0.23, 0.7244, 0.4331], ["Si", 0.5216, 0.0351, 0.4301], ["Si", 0.7243, 0.2344, 0.4406], ["Si", 0.5148, 0.5065, 0.4298], ["Si", 0.725, 0.7292, 0.4276], ["Si", 0.1167, 0.3785, 0.3952], ["Si", 0.3784, 0.1301, 0.3843], ["Si", 0.1289, 0.878, 0.3907], ["Si", 0.3695, 0.6196, 0.3887], ["Si", 0.6278, 0.3675, 0.3884], ["Si", 0.8731, 0.1323, 0.3931], ["Si", 0.6219, 0.8812, 0.3881], ["Si", 0.8762, 0.6286, 0.386], ["Si", 0.9988, 0.2525, 0.3482], ["Si", 0.2515, 0.9987, 0.3454], ["Si", 0.0039, 0.7554, 0.3458], ["Si", 0.2442, 0.4938, 0.3472], ["Si", 0.502, 0.2538, 0.3436], ["Si", 0.7545, 0.0034, 0.3472], ["Si", 0.4977, 0.7492, 0.3466], ["Si", 0.7508, 0.4975, 0.3456], ["Si", 0.125, 0.125, 0.3023], ["Si", 0.375, 0.375, 0.3023], ["Si", 0.125, 0.625, 0.3023], ["Si", 0.375, 0.875, 0.3023], ["Si", 0.625, 0.125, 0.3023], ["Si", 0.875, 0.375, 0.3023], ["Si", 0.625, 0.625, 0.3023], ["Si", 0.875, 0.875, 0.3023], ["Si", 0.0, 0.0, 0.2591], ["Si", 0.25, 0.25, 0.2591], ["Si", 0.0, 0.5, 0.2591], ["Si", 0.25, 0.75, 0.2591], ["Si", 0.5, 0.0, 0.2591], ["Si", 0.75, 0.25, 0.2591], ["Si", 0.5, 0.5, 0.2591], ["Si", 0.75, 0.75, 0.2591], ["Si", 0.125, 0.375, 0.2159], ["Si", 0.375, 0.125, 0.2159], ["Si", 0.125, 0.875, 0.2159], ["Si", 0.375, 0.625, 0.2159], ["Si", 0.625, 0.375, 0.2159], ["Si", 0.875, 0.125, 0.2159], ["Si", 0.625, 0.875, 0.2159], ["Si", 0.875, 0.625, 0.2159], ["Si", 0.0, 0.25, 0.1727], ["Si", 0.25, 0.0, 0.1727], ["Si", 0.0, 0.75, 0.1727], ["Si", 0.25, 0.5, 0.1727], ["Si", 0.5, 0.25, 0.1727], ["Si", 0.75, 0.0, 0.1727], ["Si", 0.5, 0.75, 0.1727], ["Si", 0.75, 0.5, 0.1727], ["Si", 0.125, 0.125, 0.1296], ["Si", 0.375, 0.375, 0.1296], ["Si", 0.125, 0.625, 0.1296], ["Si", 0.375, 0.875, 0.1296], ["Si", 0.625, 0.125, 0.1296], ["Si", 0.875, 0.375, 0.1296], ["Si", 0.625, 0.625, 0.1296], ["Si", 0.875, 0.875, 0.1296], ["Si", 0.0016, 0.9982, 0.0872], ["Si", 0.2513, 0.2485, 0.0856], ["Si", 0.995, 0.5006, 0.0846], ["Si", 0.2501, 0.7518, 0.0889], ["Si", 0.5038, 0.9987, 0.0859], ["Si", 0.7436, 0.2542, 0.0861], ["Si", 0.4996, 0.4992, 0.086], ["Si", 0.7526, 0.7488, 0.0835], ["Si", 0.1253, 0.3737, 0.0436], ["Si", 0.3759, 0.1199, 0.0433], ["Si", 0.1289, 0.8737, 0.0457], ["Si", 0.3705, 0.6261, 0.0472], ["Si", 0.6138, 0.3737, 0.0401], ["Si", 0.8762, 0.1263, 0.0477], ["Si", 0.6348, 0.8836, 0.0409], ["Si", 0.869, 0.6208, 0.0372], ["Si", 0.983, 0.2609, 0.0017], ["Si", 0.277, 0.9693, 0.9994], ["Si", 0.0273, 0.7323, 0.0013], ["Si", 0.2298, 0.522, 0.0026], ["Si", 0.5103, 0.2221, 0.9958], ["Si", 0.7437, 0.0371, 0.9968], ["Si", 0.483, 0.7653, 0.0045], ["Si", 0.762, 0.4632, 0.9939], ["N", 0.498, 0.4316, 0.7605], ["O", 0.6382, 0.1423, 0.9868], ["P", 0.861, 0.8045, 0.8914], ["O", 0.7315, 0.1026, 0.7204], ["P", 0.1828, 0.1554, 0.5006], ["P", 0.9689, 0.4103, 0.8507], ["O", 0.9956, 0.8166, 0.9611], ["O", 0.0114, 0.1899, 0.9572], ["N", 0.4784, 0.0106, 0.7251], ["O", 0.3577, 0.721, 0.5602], ["Y", 0.8817, 0.2804, 0.5507], ["Y", 0.9478, 0.4597, 0.7373], ["N", 0.6844, 0.9477, 0.6236], ["Y", 0.023, 0.9968, 0.9343], ["Y", 0.0328, 0.2846, 0.6554], ["O", 0.8596, 0.6403, 0.7074], ["Y", 0.8915, 0.6014, 0.6384], ["Y", 0.3539, 0.1059, 0.9069], ["O", 0.2342, 0.6533, 0.888], ["Y", 0.2837, 0.0489, 0.6193], ["N", 0.3468, 0.2394, 0.7689], ["Y", 0.2026, 0.7642, 0.6107], ["Y", 0.4431, 0.2959, 0.5298], ["N", 0.3163, 0.9559, 0.8501], ["Y", 0.5546, 0.2153, 0.7374], ["Y", 0.0399, 0.8001, 0.7085], ["N", 0.888, 0.8419, 0.6539], ["N", 0.6328, 0.1161, 0.4553], ["O", 0.9523, 0.1761, 0.7076], ["Y", 0.5509, 0.7749, 0.5903], ["P", 0.1532, 0.3291, 0.5655], ["O", 0.0651, 0.4879, 0.8758], ["O", 0.1012, 0.6897, 0.5523], ["N", 0.861, 0.8349, 0.7562], ["O", 0.2533, 0.246, 0.8755], ["O", 0.092, 0.6558, 0.6566], ["O", 0.8817, 0.1191, 0.7802], ["Y", 0.5089, 0.6396, 0.7854], ["P", 0.794, 0.7054, 0.7466], ["O", 0.2869, 0.4571, 0.9621], ["O", 0.9183, 0.5331, 0.4809], ["O", 0.9051, 0.4313, 0.6656], ["P", 0.7502, 0.8871, 0.6639], ["N", 0.4554, 0.7803, 0.8835], ["Y", 0.1363, 0.6174, 0.8163], ["O", 0.4069, 0.6532, 0.7245], ["O", 0.6114, 0.6015, 0.5488], ["O", 0.096, 0.6342, 0.7491], ["O", 0.2187, 0.0276, 0.9558], ["O", 0.5519, 0.6707, 0.9744], ["N", 0.8875, 0.7227, 0.8502], ["N", 0.2799, 0.4437, 0.81], ["O", 0.7074, 0.4672, 0.945], ["O", 0.5754, 0.3931, 0.5821], ["O", 0.5052, 0.4537, 0.4783], ["Y", 0.7275, 0.9653, 0.5103], ["Y", 0.9344, 0.9468, 0.8096], ["P", 0.6543, 0.5122, 0.5856], ["O", 0.2757, 0.1747, 0.6718], ["Y", 0.5469, 0.5146, 0.6893], ["O", 0.5641, 0.8864, 0.5358], ["Y", 0.1667, 0.2468, 0.8128], ["O", 0.9387, 0.2944, 0.8759], ["P", 0.3754, 0.3776, 0.7803], ["N", 0.8671, 0.3532, 0.9888], ["O", 0.8405, 0.489, 0.855], ["N", 0.0141, 0.3972, 0.8041], ["O", 0.7456, 0.1271, 0.55], ["N", 0.4454, 0.1662, 0.5865], ["O", 0.8617, 0.8616, 0.5491], ["P", 0.3619, 0.6749, 0.8695], ["O", 0.6259, 0.6134, 0.4368], ["O", 0.12, 0.9394, 0.6011], ["Y", 0.9225, 0.9796, 0.5996], ["O", 0.3065, 0.7541, 0.4762], ["O", 0.7546, 0.7595, 0.9178], ["N", 0.6485, 0.7159, 0.7399], ["O", 0.4332, 0.5517, 0.8802], ["N", 0.1484, 0.0417, 0.7916], ["P", 0.1804, 0.9541, 0.8307], ["O", 0.6658, 0.6254, 0.8413], ["Y", 0.4175, 0.8384, 0.6936], ["N", 0.2231, 0.8894, 0.6931], ["Y", 0.2747, 0.0673, 0.7305], ["O", 0.7856, 0.4704, 0.5669], ["N", 0.0891, 0.2419, 0.5278], ["O", 0.7455, 0.9741, 0.8381], ["Y", 0.2281, 0.5598, 0.7018], ["N", 0.1234, 0.1206, 0.4529], ["O", 0.2244, 0.0434, 0.5262], ["P", 0.6464, 0.0752, 0.8472], ["O", 0.5119, 0.8574, 0.8083], ["N", 0.6613, 0.5884, 0.6283], ["O", 0.7679, 0.3193, 0.4812], ["O", 0.427, 0.97, 0.4608], ["O", 0.0911, 0.0009, 0.8683], ["N", 0.2759, 0.4029, 0.5551], ["Y", 0.6065, 0.6201, 0.9134], ["N", 0.8282, 0.5953, 0.7817], ["Y", 0.3721, 0.8977, 0.5185], ["Y", 0.2508, 0.5973, 0.5226], ["Y", 0.6491, 0.9382, 0.7588], ["O", 0.0398, 0.4025, 0.5817], ["O", 0.6095, 0.1192, 0.8022], ["O", 0.7695, 0.7495, 0.4765], ["Y", 0.8074, 0.2517, 0.9266], ["O", 0.6928, 0.179, 0.8754], ["O", 0.7921, 0.3093, 0.7439], ["O", 0.3951, 0.8675, 0.6232], ["O", 0.5475, 0.3051, 0.6724], ["Y", 0.9679, 0.7559, 0.5056], ["N", 0.2975, 0.2354, 0.4809], ["O", 0.1264, 0.6247, 0.9893], ["O", 0.9469, 0.944, 0.4728], ["O", 0.1249, 0.3959, 0.7064], ["N", 0.5298, 0.0133, 0.872], ["O", 0.122, 0.8263, 0.82], ["Y", 0.3741, 0.3188, 0.634], ["O", 0.3368, 0.6859, 0.821], ["O", 0.8187, 0.0371, 0.9521], ["N", 0.3868, 0.8712, 0.9874], ["O", 0.9041, 0.1825, 0.6103], ["O", 0.182, 0.2415, 0.604], ["N", 0.1175, 0.6354, 0.4546], ["P", 0.8023, 0.6114, 0.8304], ["Y", 0.2611, 0.4362, 0.8964], ["Y", 0.6327, 0.1501, 0.6117], ["O", 0.4464, 0.2349, 0.9502], ["P", 0.8427, 0.1782, 0.7382], ["O", 0.3759, 0.5079, 0.6557], ["Y", 0.7199, 0.5202, 0.4953], ["P", 0.4549, 0.8994, 0.8511]]}, "definitions": "The barrier for holes is the channel's valence edge less the insulator's, and that for electrons is the insulator's conduction edge less the channel's. By our own rule, the glass's valence edge passes over one filled level for every 20 anions, which in oxides usually puts it 0.2 to 0.7 eV under the highest, and with nitrogen can put it further. Its conduction edge passes over up to as many empty levels that are spread over fewer than ten atoms.", "notes_on_the_results": {"why_null": "Most of this design's stacks have no gap, so charge can cross their interfaces and pin the line-up. The mean barriers are left null, as are those of each stack with no gap."}, "run_times": ["r²SCAN and HSE06 on the channel's crystal in our DFT code (8 atoms): 26 s on 16 vCPUs (Intel Xeon).", "melt, quench and vibrations of the glass with PET-MAD, 6 runs (103 atoms): 1,286 to 2,387 s each on 4 vCPUs (AMD EPYC, Intel Xeon).", "r²SCAN relaxation of the glass in our DFT code, 6 runs (103 atoms): 112 to 342 s each on 16 vCPUs (AMD EPYC, Intel Xeon).", "levels of the glass in our DFT code, once with HSE06 and twice with dielectric-dependent PBE0, 6 runs (103 atoms): 266 to 451 s each on 16 vCPUs (AMD EPYC, Intel Xeon).", "melt and quench of the insulator on the channel with PET-MAD, 10 runs (220 atoms): 502 to 1,107 s each on 16 vCPUs (AMD EPYC, Intel Xeon).", "r²SCAN relaxation of the stack in our DFT code, 10 runs (220 atoms): 99 to 355 s each on 16 vCPUs (AMD EPYC, Intel Xeon)."]}